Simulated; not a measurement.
{"series": "A free film of monoclinic (P2₁/c) HfO2 with (010) faces, 6 layers of cations thick, bare", "what_changes": "the strain", "about": "These values are gathered from the members' own records, and the series may have further members that aren't given here. A pair of members is compared in the methods that have both. The methods disagree on it if two put it in opposite orders, each by more than any stated margin, and it's otherwise too close to tell if one is within that margin. Signs are counted likewise. A percentage is null where the mean size is within the margin. Agreement between methods doesn't show that they're right.", "quantities": [{"quantity": "the mean surface energy of its two faces, in J/m²", "methods_and_checks": ["Single points, in VASP unless another code is named, on r²SCAN+rVV10 structures that the learned potential PET-MAD searched, at 0 K with static nuclei. One-shot HSE06 is HSE06's energy and levels on r²SCAN+rVV10's orbitals, without self-consistency. r²SCAN+rVV10's bare surface energies, as means over Wulff shapes, against 17 measured on oxides, nearly all by calorimetry on powders: 28% off on average (our mark is 25%), and 7 are too large in size; the changes between them are 79% off (mark 50%), and 37 of 49 go the right way. This missed our marks. The measurements disagree too: monoclinic ZrO2 has 3.45 J/m² by its heat of solution (Radha et al., 2009), and 1.93 by that of adsorbing water (Drazin and Castro, 2015). r²SCAN+rVV10's shifts of the outer atoms, against 18 from diffraction on TiO2, Al2O3, MgO and ZnO: 64% off on average (our mark is 40%), and 12 are too large in size; 16 of 18 have the right sign. This missed our marks. A search with twice the effort, from another seed, found a lower form, by over 0.02 J/m², in 0 of 40 bare films that keep their phase. The largest gain was 0.00 J/m², or 0% of their mean surface energy. The records give the forms so found, but a film with no such start may have missed as much."], "members": [{"member": "at -3% biaxial strain", "r²SCAN+rVV10": 1.835, "r²SCAN": 1.575, "PBEsol": 1.489, "LDA": 1.728, "one-shot HSE06": 1.409, "HSE06": 1.403}, {"member": "at -1.5% biaxial strain", "r²SCAN+rVV10": 1.787, "r²SCAN": 1.542, "PBEsol": 1.456, "LDA": 1.7, "one-shot HSE06": 1.39, "HSE06": 1.386}, {"member": "at its crystal's own lattice", "r²SCAN+rVV10": 1.796, "r²SCAN": 1.563, "PBEsol": 1.478, "LDA": 1.733, "one-shot HSE06": 1.433, "HSE06": 1.431}, {"member": "at +1.5% biaxial strain", "r²SCAN+rVV10": 1.864, "r²SCAN": 1.641, "PBEsol": 1.55, "LDA": 1.818, "one-shot HSE06": 1.53, "HSE06": 1.53}, {"member": "at +3% biaxial strain", "r²SCAN+rVV10": 1.972, "r²SCAN": 1.753, "PBEsol": 1.651, "LDA": 1.922, "one-shot HSE06": 1.653, "HSE06": 1.653, "PBEsol in Quantum ESPRESSO": 1.68}, {"member": "with its lattice free", "r²SCAN+rVV10": 1.743, "r²SCAN": 1.524, "PBEsol": 1.431, "LDA": 1.643, "one-shot HSE06": 1.384, "HSE06": 1.382}], "agreement": {"margin": 0.02, "all methods": {"on_each_member's_sign": {"agree": 6, "disagree": 0}, "on_each_pair's_order": {"agree": 11, "disagree": 1, "too_close_to_tell": 3}}, "r²SCAN against r²SCAN+rVV10": {"on_each_member's_sign": {"agree": 6, "disagree": 0}, "on_each_pair's_order": {"agree": 12, "disagree": 0, "too_close_to_tell": 3}, "mean_difference": -0.233, "mean_absolute_difference_as_percent_of_the_mean_size": 12.7, "mean_absolute_difference_in_changes_between_members_as_percent_of_their_mean_size": 20.7}, "PBEsol against r²SCAN+rVV10": {"on_each_member's_sign": {"agree": 6, "disagree": 0}, "on_each_pair's_order": {"agree": 13, "disagree": 0, "too_close_to_tell": 2}, "mean_difference": -0.324, "mean_absolute_difference_as_percent_of_the_mean_size": 17.7, "mean_absolute_difference_in_changes_between_members_as_percent_of_their_mean_size": 15.8}, "LDA against r²SCAN+rVV10": {"on_each_member's_sign": {"agree": 6, "disagree": 0}, "on_each_pair's_order": {"agree": 13, "disagree": 0, "too_close_to_tell": 2}, "mean_difference": -0.0755, "mean_absolute_difference_as_percent_of_the_mean_size": 4.1, "mean_absolute_difference_in_changes_between_members_as_percent_of_their_mean_size": 33.9}, "one-shot HSE06 against r²SCAN+rVV10": {"on_each_member's_sign": {"agree": 6, "disagree": 0}, "on_each_pair's_order": {"agree": 11, "disagree": 1, "too_close_to_tell": 3}, "mean_difference": -0.366, "mean_absolute_difference_as_percent_of_the_mean_size": 20.0, "mean_absolute_difference_in_changes_between_members_as_percent_of_their_mean_size": 51.4}, "HSE06 against r²SCAN+rVV10": {"on_each_member's_sign": {"agree": 6, "disagree": 0}, "on_each_pair's_order": {"agree": 11, "disagree": 1, "too_close_to_tell": 3}, "mean_difference": -0.369, "mean_absolute_difference_as_percent_of_the_mean_size": 20.1, "mean_absolute_difference_in_changes_between_members_as_percent_of_their_mean_size": 54.4}}}, {"quantity": "the film's energy over the compound's usual crystal, in meV per cation", "methods_and_checks": ["Single points, in VASP unless another code is named, on r²SCAN+rVV10 structures that the learned potential PET-MAD searched, at 0 K with static nuclei. One-shot HSE06 is HSE06's energy and levels on r²SCAN+rVV10's orbitals, without self-consistency. r²SCAN+rVV10's bare surface energies, as means over Wulff shapes, against 17 measured on oxides, nearly all by calorimetry on powders: 28% off on average (our mark is 25%), and 7 are too large in size; the changes between them are 79% off (mark 50%), and 37 of 49 go the right way. This missed our marks. The measurements disagree too: monoclinic ZrO2 has 3.45 J/m² by its heat of solution (Radha et al., 2009), and 1.93 by that of adsorbing water (Drazin and Castro, 2015). r²SCAN+rVV10's shifts of the outer atoms, against 18 from diffraction on TiO2, Al2O3, MgO and ZnO: 64% off on average (our mark is 40%), and 12 are too large in size; 16 of 18 have the right sign. This missed our marks. A search with twice the effort, from another seed, found a lower form, by over 0.02 J/m², in 0 of 40 bare films that keep their phase. The largest gain was 0.00 J/m², or 0% of their mean surface energy. The records give the forms so found, but a film with no such start may have missed as much."], "members": [{"member": "at -3% biaxial strain", "r²SCAN+rVV10": 527.1, "r²SCAN": 476.7, "PBEsol": 439.5, "LDA": 470.9, "one-shot HSE06": 434.3, "HSE06": 433.4}, {"member": "at -1.5% biaxial strain", "r²SCAN+rVV10": 488.2, "r²SCAN": 431.0, "PBEsol": 401.8, "LDA": 451.8, "one-shot HSE06": 391.2, "HSE06": 390.5}, {"member": "at its crystal's own lattice", "r²SCAN+rVV10": 492.2, "r²SCAN": 428.5, "PBEsol": 405.1, "LDA": 475.0, "one-shot HSE06": 392.7, "HSE06": 392.3}, {"member": "at +1.5% biaxial strain", "r²SCAN+rVV10": 538.3, "r²SCAN": 468.5, "PBEsol": 448.6, "LDA": 538.5, "one-shot HSE06": 437.2, "HSE06": 437.0}, {"member": "at +3% biaxial strain", "r²SCAN+rVV10": 624.2, "r²SCAN": 548.3, "PBEsol": 529.5, "LDA": 640.4, "one-shot HSE06": 521.4, "HSE06": 521.2}, {"member": "with its lattice free", "r²SCAN+rVV10": 477.7, "r²SCAN": 417.8, "PBEsol": 392.2, "LDA": 450.3, "one-shot HSE06": 379.4, "HSE06": 378.9}], "agreement": {"margin": 3.0, "all methods": {"on_each_member's_sign": {"agree": 6, "disagree": 0}, "on_each_pair's_order": {"agree": 11, "disagree": 2, "too_close_to_tell": 2}}, "r²SCAN against r²SCAN+rVV10": {"on_each_member's_sign": {"agree": 6, "disagree": 0}, "on_each_pair's_order": {"agree": 13, "disagree": 1, "too_close_to_tell": 1}, "mean_difference": -62.8, "mean_absolute_difference_as_percent_of_the_mean_size": 12.0, "mean_absolute_difference_in_changes_between_members_as_percent_of_their_mean_size": 18.4}, "PBEsol against r²SCAN+rVV10": {"on_each_member's_sign": {"agree": 6, "disagree": 0}, "on_each_pair's_order": {"agree": 15, "disagree": 0}, "mean_difference": -88.5, "mean_absolute_difference_as_percent_of_the_mean_size": 16.9, "mean_absolute_difference_in_changes_between_members_as_percent_of_their_mean_size": 6.1}, "LDA against r²SCAN+rVV10": {"on_each_member's_sign": {"agree": 6, "disagree": 0}, "on_each_pair's_order": {"agree": 13, "disagree": 1, "too_close_to_tell": 1}, "mean_difference": -20.1, "mean_absolute_difference_as_percent_of_the_mean_size": 4.9, "mean_absolute_difference_in_changes_between_members_as_percent_of_their_mean_size": 52.5}, "one-shot HSE06 against r²SCAN+rVV10": {"on_each_member's_sign": {"agree": 6, "disagree": 0}, "on_each_pair's_order": {"agree": 13, "disagree": 0, "too_close_to_tell": 2}, "mean_difference": -98.6, "mean_absolute_difference_as_percent_of_the_mean_size": 18.8, "mean_absolute_difference_in_changes_between_members_as_percent_of_their_mean_size": 6.9}, "HSE06 against r²SCAN+rVV10": {"on_each_member's_sign": {"agree": 6, "disagree": 0}, "on_each_pair's_order": {"agree": 14, "disagree": 0, "too_close_to_tell": 1}, "mean_difference": -99.1, "mean_absolute_difference_as_percent_of_the_mean_size": 18.9, "mean_absolute_difference_in_changes_between_members_as_percent_of_their_mean_size": 6.4}}}, {"quantity": "the film's gap, in eV", "methods_and_checks": ["Single points, in VASP unless another code is named, on r²SCAN+rVV10 structures that the learned potential PET-MAD searched, at 0 K with static nuclei. One-shot HSE06 is HSE06's energy and levels on r²SCAN+rVV10's orbitals, without self-consistency. The crystals' ionisation energies in HSE06, one-shot or self-consistent, against 9 from photoemission on oxides and GaN: 7% off on average (our mark is 10%), and 3 are too large in size; the changes between them are 71% off (mark 50%), and 24 of 27 go the right way. This missed our marks. A search with twice the effort, from another seed, found a lower form, by over 0.02 J/m², in 0 of 40 bare films that keep their phase. The largest gain was 0.00 J/m², or 0% of their mean surface energy. The records give the forms so found, but a film with no such start may have missed as much. One-shot gaps are wider than self-consistent ones by 10% in TiO2, 32% in CeO2, and within 5% of them in our other compounds that had both."], "members": [{"member": "at -3% biaxial strain", "r²SCAN+rVV10": 4.35, "one-shot HSE06": 5.58, "HSE06": 5.5}, {"member": "at -1.5% biaxial strain", "r²SCAN+rVV10": 4.41, "one-shot HSE06": 5.65, "HSE06": 5.56}, {"member": "at its crystal's own lattice", "r²SCAN+rVV10": 4.39, "one-shot HSE06": 5.64, "HSE06": 5.54}, {"member": "at +1.5% biaxial strain", "r²SCAN+rVV10": 4.3, "one-shot HSE06": 5.56, "HSE06": 5.45}, {"member": "at +3% biaxial strain", "r²SCAN+rVV10": 4.17, "one-shot HSE06": 5.43, "HSE06": 5.31}, {"member": "with its lattice free", "r²SCAN+rVV10": 4.42, "one-shot HSE06": 5.66, "HSE06": 5.57}], "agreement": {"margin": 0.05, "all methods": {"on_each_member's_sign": {"agree": 6, "disagree": 0}, "on_each_pair's_order": {"agree": 10, "disagree": 0, "too_close_to_tell": 5}}, "one-shot HSE06 against r²SCAN+rVV10": {"on_each_member's_sign": {"agree": 6, "disagree": 0}, "on_each_pair's_order": {"agree": 10, "disagree": 0, "too_close_to_tell": 5}, "mean_difference": 1.25, "mean_absolute_difference_as_percent_of_the_mean_size": 28.7, "mean_absolute_difference_in_changes_between_members_as_percent_of_their_mean_size": 13.6}, "HSE06 against r²SCAN+rVV10": {"on_each_member's_sign": {"agree": 6, "disagree": 0}, "on_each_pair's_order": {"agree": 10, "disagree": 0, "too_close_to_tell": 5}, "mean_difference": 1.15, "mean_absolute_difference_as_percent_of_the_mean_size": 26.5, "mean_absolute_difference_in_changes_between_members_as_percent_of_their_mean_size": 3.1}}}, {"quantity": "the crystal's ionisation energy through the film's faces, as their mean, in eV", "methods_and_checks": ["Single points, in VASP unless another code is named, on r²SCAN+rVV10 structures that the learned potential PET-MAD searched, at 0 K with static nuclei. One-shot HSE06 is HSE06's energy and levels on r²SCAN+rVV10's orbitals, without self-consistency. The crystals' ionisation energies in HSE06, one-shot or self-consistent, against 9 from photoemission on oxides and GaN: 7% off on average (our mark is 10%), and 3 are too large in size; the changes between them are 71% off (mark 50%), and 24 of 27 go the right way. This missed our marks. A search with twice the effort, from another seed, found a lower form, by over 0.02 J/m², in 0 of 40 bare films that keep their phase. The largest gain was 0.00 J/m², or 0% of their mean surface energy. The records give the forms so found, but a film with no such start may have missed as much. One-shot gaps are wider than self-consistent ones by 10% in TiO2, 32% in CeO2, and within 5% of them in our other compounds that had both."], "members": [{"member": "at -3% biaxial strain", "r²SCAN+rVV10": 8.46, "one-shot HSE06": 9.2, "HSE06": 9.24}, {"member": "at -1.5% biaxial strain", "r²SCAN+rVV10": 8.44, "one-shot HSE06": 9.18, "HSE06": 9.2}, {"member": "at its crystal's own lattice", "r²SCAN+rVV10": 8.27, "one-shot HSE06": 9.0, "HSE06": 9.02}, {"member": "at +1.5% biaxial strain", "r²SCAN+rVV10": 8.2, "one-shot HSE06": 8.94, "HSE06": 8.95}, {"member": "at +3% biaxial strain", "r²SCAN+rVV10": 8.25, "one-shot HSE06": 8.98, "HSE06": 8.99}, {"member": "with its lattice free", "r²SCAN+rVV10": 8.25, "one-shot HSE06": 8.98, "HSE06": 9.0}], "agreement": {"margin": 0.05, "all methods": {"on_each_member's_sign": {"agree": 6, "disagree": 0}, "on_each_pair's_order": {"agree": 9, "disagree": 0, "too_close_to_tell": 6}}, "one-shot HSE06 against r²SCAN+rVV10": {"on_each_member's_sign": {"agree": 6, "disagree": 0}, "on_each_pair's_order": {"agree": 9, "disagree": 0, "too_close_to_tell": 6}, "mean_difference": 0.735, "mean_absolute_difference_as_percent_of_the_mean_size": 8.8, "mean_absolute_difference_in_changes_between_members_as_percent_of_their_mean_size": 4.8}, "HSE06 against r²SCAN+rVV10": {"on_each_member's_sign": {"agree": 6, "disagree": 0}, "on_each_pair's_order": {"agree": 9, "disagree": 0, "too_close_to_tell": 6}, "mean_difference": 0.755, "mean_absolute_difference_as_percent_of_the_mean_size": 9.1, "mean_absolute_difference_in_changes_between_members_as_percent_of_their_mean_size": 12.2}}}, {"quantity": "the mean surface stress, in N/m", "methods_and_checks": ["Single points, in VASP unless another code is named, on r²SCAN+rVV10 structures that the learned potential PET-MAD searched, at 0 K with static nuclei. One-shot HSE06 is HSE06's energy and levels on r²SCAN+rVV10's orbitals, without self-consistency. It hasn't been checked against measurements. A search with twice the effort, from another seed, found a lower form, by over 0.02 J/m², in 0 of 40 bare films that keep their phase. The largest gain was 0.00 J/m², or 0% of their mean surface energy. The records give the forms so found, but a film with no such start may have missed as much."], "members": [{"member": "at -3% biaxial strain", "r²SCAN+rVV10": -0.51}, {"member": "at -1.5% biaxial strain", "r²SCAN+rVV10": 1.1}, {"member": "at its crystal's own lattice", "r²SCAN+rVV10": 3.08}, {"member": "at +1.5% biaxial strain", "r²SCAN+rVV10": 5.0}, {"member": "at +3% biaxial strain", "r²SCAN+rVV10": 5.88}]}]}